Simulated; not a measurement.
{"formula": "V2SeS3", "space_group": "Pm", "property": "electric field gradients and quadrupole couplings", "method": {"name": "r²SCAN+rVV10", "program": "dft", "known_error": "In our tests on 74 crystals, none a known magnet or with a U, 83 quadrupole couplings lay typically 10% from the measured ones, but small ones can be far off, and in four salts with nearly degenerate d orbitals Fe's Mössbauer splittings were mostly 1.6 to 3 times too large."}, "notes": ["The gradients are for atoms at rest. Vzz is the tensor's principal value of largest size. A coupling is the size of eQVzz/h, for the isotope's tabulated quadrupole moment Q (Stone, IAEA, INDC(NDS)-0833, 2021). A site's number counts its element's sites in the structure's order.", "The gradients are those of the magnetic state, whose order, uneven filling of the orbitals or slight distortion can give a site a gradient or an asymmetry that the structure's symmetry forbids. Where it makes a site's atoms differ, the largest is given. An NQR line leaves out the hyperfine field of that order, which would split it.", "The remaining notes are on the crystal's structure and ground state.", "Without a U, r²SCAN+rVV10 can turn an insulating sulfide or selenide with moments into a metal, as r²SCAN did GaV₄S₈ in our tests, though most such metals had no gap in HSE06 either.", "r²SCAN+rVV10 can give a metal moments that are too large, or that the real one lacks, and can choose the wrong order."], "caution": "Some of these results are doubtful; see the notes after them.", "structure": {"cell": {"a": 5.782, "b": 3.266, "c": 5.821, "beta": 89.82}, "sites": [["V", "1a", 0, 0, 0], ["V", "1b", 0.459, 0.5, -0.0043], ["Se", "1a", 0.6515, 0, 0.7318], ["S", "1a", 0.315, 0, 0.2455], ["S", "1b", 0.1487, 0.5, 0.7452], ["S", "1b", 0.8107, 0.5, 0.2216]], "relaxed_in": "r²SCAN+rVV10", "starting_structure": "a calculated one from the Open Quantum Materials Database"}, "values": {"sites": {"V1": {"Vzz_1e21_V_per_m2": -3.99, "asymmetry": 0.11, "Vzz_axis": "along c", "isotope": "51V", "quadrupole_coupling_size_MHz": 5.01, "highest_NQR_line_MHz": 1.07}, "V2": {"Vzz_1e21_V_per_m2": -4.19, "asymmetry": 0.28, "Vzz_axis": "at 43° to its shortest bond (to S)", "isotope": "51V", "quadrupole_coupling_size_MHz": 5.27, "highest_NQR_line_MHz": 1.12}, "Se": {"Vzz_1e21_V_per_m2": 10.8, "asymmetry": 0.91}, "S1": {"Vzz_1e21_V_per_m2": -2.44, "asymmetry": 0.34, "isotope": "33S", "quadrupole_coupling_size_MHz": 4.1, "highest_NQR_line_MHz": 2.09}, "S2": {"Vzz_1e21_V_per_m2": -4.38, "asymmetry": 0.0, "isotope": "33S", "quadrupole_coupling_size_MHz": 7.35, "highest_NQR_line_MHz": 3.68}, "S3": {"Vzz_1e21_V_per_m2": -2.86, "asymmetry": 0.18, "isotope": "33S", "quadrupole_coupling_size_MHz": 4.8, "highest_NQR_line_MHz": 2.41}}}, "ground_state": {"method": "r²SCAN+rVV10", "program": "dft", "energy_above_hull_meV_per_atom": 52, "magnetic_order": "ferromagnetic", "kind_of_order_is_decided_in_this_method": false}, "notes_on_the_results": {"notes": ["By Löwdin's projections, V1's d orbitals hold 3.73 electrons, and dxy + dx²−y² − (dxz + dyz)/2 − dz² is −0.14, with z along the axis of Vzz; V2's d orbitals hold 3.75 electrons, and dxy + dx²−y² − (dxz + dyz)/2 − dz² is −0.12, with z along the axis of Vzz. These counts move charge from anions to cations, so they compare only between sites with like neighbours, and to about 0.03 electron. A positive imbalance makes Vzz more positive, but uneven p orbitals, which aren't counted, often outweigh it.", "At Se, S1, S2 and S3, a coarser mesh of k-points may change the gradient by up to a quarter, or by 0.04 × 10²¹ V/m² where it is small.", "Where the asymmetry is near 1, Vzz's sign and axis say little.", "The remaining notes are on the crystal's structure and ground state.", "The magnetic order is undecided, since the lowest states are too close to rank with confidence."]}, "run_times": {"this_property": ["r²SCAN+rVV10 single point with electric field gradients, 2 runs (6 atoms, spin-polarised): 76 s (1,664 k-points) and 2.4 min (3,400 k-points) on 16 vCPUs (AMD EPYC).", "r²SCAN+rVV10 single point (6 atoms, 792 k-points, spin-polarised): 41 s on 16 vCPUs (AMD EPYC).", "Together these used 69 vCPU-minutes."]}}